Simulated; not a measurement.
{"material": "β-Al₁.₂₅Ga₀.₇₅O₃/β-Al₁.₅In₀.₂₅Ga₀.₂₅O₃ on β-Al₁.₅In₀.₂₅Ga₀.₂₅O₃(−201)", "family": "junctions of β-Ga₂O₃'s alloys", "design": {"substrate": "beta-Al1.5In0.25Ga0.25O3", "face": "-201", "first": "beta-Al1.25Ga0.75O3", "second": "beta-Al1.5In0.25Ga0.25O3"}, "junction": "β-Al₁.₂₅Ga₀.₇₅O₃/β-Al₁.₅In₀.₂₅Ga₀.₂₅O₃ on β-Al₁.₅In₀.₂₅Ga₀.₂₅O₃(−201)", "structure": "β-gallia", "substrate": "β-Al₁.₅In₀.₂₅Ga₀.₂₅O₃", "face": "(−201)", "method": {"program": "dft", "version": "0.2.0 for most permittivities and relaxations of superlattices", "settings": "PAW at 520 eV. Each layer is relaxed in r²SCAN as a strained bulk crystal. Its band edges are those of a dielectric-dependent hybrid, which is PBE0 with its share of exact exchange set once to the inverse of the layer's electronic permittivity in r²SCAN. r²SCAN adds the shifts from a finer k-mesh and from spin–orbit coupling. The potentials at the atoms of an r²SCAN superlattice line up the two layers, whose middles are held while the interfaces relax, and the barriers are the mean of its two interfaces'."}, "check_against_measurements": {"summary": "The barrier for electrons was compared with 10 measured junctions of β-(Al,Ga)₂O₃ on β-Ga₂O₃ (Bhuiyan et al., 2020, 2021 and 2023; Wakabayashi et al., 2018), each a valence offset from photoemission plus measured gaps, with up to 52% Al, which was rounded to eighths. Its mean error was 0.07 eV in a value and 0.12 eV in a change between two junctions, but nine of the ten come from one laboratory and are uncertain by 0.15 to 0.2 eV, and four are on (100), which isn't offered here since its calculated value depends by up to 0.2 eV on where the alloy's cell is cut. The barrier for holes, on which the type of alignment rests, failed its check, and the face's effect, alloys with In or more Al, other substrates and the gaps are unchecked.", "properties": {"barrier for electrons": {"bar": "met", "least_change_taken_as_resolved": "0.2 eV"}}, "failed": {"barrier for holes": "an error in a change of 0.133 eV, against a bar of 0.06 and 0.125 for predicting no change"}}, "warnings": "An alloy is one small ordered cell, the interfaces are undoped, and the atoms don't vibrate. Whether a layer could be grown, or would relax its strain, separate or take another structure, is untested.", "definitions": "The barrier for electrons is the second layer's conduction edge less the first's, and that for holes is the first's valence edge less the second's. Of the four methods, the last is the result, and the only one that the check against measurements speaks of. The substrate only sets the lattice in the plane. Strain is positive under tension, against a lattice that in an alloy is interpolated linearly between calculated ones.", "barriers_from_the_first_layer_into_the_second_eV": {"r²SCAN": {"electrons": -0.024, "holes": -0.193}, "HSE06": {"electrons": -0.059, "holes": -0.193}, "dielectric-dependent hybrid": {"electrons": -0.052, "holes": -0.156}, "that hybrid with spin–orbit coupling": {"electrons": -0.051, "holes": -0.156}}, "calculated_alignment": "between straddling and staggered, as one barrier is under 0.1 eV", "layers": [{"material": "β-Al₁.₂₅Ga₀.₇₅O₃", "is_an_ordered_model_of_an_alloy": true, "strains_along_the_cell_vectors_in_the_plane_percent": [1.31, 1.05], "principal_strains_in_the_plane_percent": [1.05, 1.31], "strain_along_the_growth_percent": -0.83, "mean_bonds_A": {"Al–O": 1.943, "Al–O in tetrahedra": 1.79, "Ga–O in tetrahedra": 1.843}, "electronic_permittivity_r2scan": 3.26, "share_of_exact_exchange": 0.307, "orbitals_of_the_edges_r2scan": {"valence": {"O 2p": 0.978, "Al 3p": 0.007, "Ga 4p": 0.007}, "conduction": {"O 2s": 0.307, "O 2p": 0.063, "Al 3s": 0.244, "Ga 4s": 0.376, "Ga 4p": 0.006}}, "gap_eV": {"r²SCAN": 4.103, "HSE06": 5.227, "dielectric-dependent hybrid": 6.564, "that hybrid with spin–orbit coupling": 6.565}, "structure_before_relaxing_A": {"symbols": ["O", "O", "O", "O", "O", "O", "O", "O", "O", "O", "O", "O", "Al", "Al", "Al", "Al", "Al", "Ga", "Ga", "Ga"], "cell": [[14.581668, 0.0, 0.0], [0.0, 2.989, 0.0], [3.333345, 0.0, 4.562081]], "positions": [[3.245964, 0.0, 0.989972], [10.536798, 1.4945, 0.989972], [12.909028, 0.0, 1.003658], [5.618194, 1.4945, 1.003658], [8.115843, 0.0, 1.208952], [15.406677, 1.4945, 1.208952], [9.799169, 0.0, 3.35313], [2.508335, 1.4945, 3.35313], [5.005984, 0.0, 3.558423], [12.296818, 1.4945, 3.558423], [14.669048, 0.0, 3.57211], [7.378214, 1.4945, 3.57211], [4.977767, 0.0, 0.027372], [12.268601, 1.4945, 0.027372], [12.937245, 0.0, 4.534709], [5.646412, 1.4945, 4.534709], [14.552655, 0.0, 1.756401], [7.261821, 1.4945, 1.756401], [3.362357, 0.0, 2.80568], [10.653191, 1.4945, 2.80568]]}, "structure_after_relaxing_A": {"symbols": ["O", "O", "O", "O", "O", "O", "O", "O", "O", "O", "O", "O", "Al", "Al", "Al", "Al", "Al", "Ga", "Ga", "Ga"], "cell": [[14.581668, 0.0, 0.0], [0.0, 2.989, 0.0], [3.403438, 0.0, 4.556056]], "positions": [[3.261047, 0.0, 0.974428], [10.597918, 1.4945, 0.955301], [12.982016, 0.0, 0.955966], [5.608704, 1.4945, 0.969702], [8.194618, 0.0, 1.157122], [15.403863, 1.4945, 1.204622], [9.795683, 0.0, 3.390682], [2.508619, 1.4945, 3.372622], [5.059524, 0.0, 3.62444], [12.370389, 1.4945, 3.585835], [14.709799, 0.0, 3.537502], [7.400492, 1.4945, 3.594577], [4.942404, 0.0, 0.01066], [12.27544, 1.4945, 0.014592], [13.048401, 0.0, 4.52181], [5.708003, 1.4945, 4.576066], [14.583722, 0.0, 1.731035], [7.283674, 1.4945, 1.726557], [3.413459, 0.0, 2.832854], [10.703275, 1.4945, 2.824188]]}}, {"material": "β-Al₁.₅In₀.₂₅Ga₀.₂₅O₃", "is_an_ordered_model_of_an_alloy": true, "strains_along_the_cell_vectors_in_the_plane_percent": [0.0, 0.0], "principal_strains_in_the_plane_percent": [0.0, 0.0], "strain_along_the_growth_percent": 0.05, "mean_bonds_A": {"In–O": 2.127, "Al–O": 1.947, "Al–O in tetrahedra": 1.778, "Ga–O in tetrahedra": 1.824}, "electronic_permittivity_r2scan": 3.21, "share_of_exact_exchange": 0.312, "orbitals_of_the_edges_r2scan": {"valence": {"O 2p": 0.978, "Al 3p": 0.013}, "conduction": {"O 2s": 0.277, "O 2p": 0.119, "In 5s": 0.219, "Al 3s": 0.197, "Al 3p": 0.02, "Ga 4s": 0.158, "Ga 4p": 0.006}}, "gap_eV": {"r²SCAN": 3.886, "HSE06": 4.975, "dielectric-dependent hybrid": 6.357, "that hybrid with spin–orbit coupling": 6.357}, "structure_before_relaxing_A": {"symbols": ["O", "O", "O", "O", "O", "O", "O", "O", "O", "O", "O", "O", "In", "Al", "Al", "Al", "Al", "Ga", "Al", "Al"], "cell": [[14.581668, 0.0, 0.0], [0.0, 2.989, 0.0], [3.377849, 0.0, 4.614878]], "positions": [[3.255622, 0.0, 1.001429], [10.546455, 1.4945, 1.001429], [12.918819, 0.0, 1.015273], [5.627985, 1.4945, 1.015273], [8.127637, 0.0, 1.222943], [15.418471, 1.4945, 1.222943], [9.831879, 0.0, 3.391935], [2.541046, 1.4945, 3.391935], [5.040697, 0.0, 3.599605], [12.331531, 1.4945, 3.599605], [14.703895, 0.0, 3.613449], [7.413061, 1.4945, 3.613449], [4.978034, 0.0, 0.027689], [12.268868, 1.4945, 0.027689], [12.981482, 0.0, 4.587189], [5.690648, 1.4945, 4.587189], [14.569789, 0.0, 1.776728], [7.278955, 1.4945, 1.776728], [3.389727, 0.0, 2.83815], [10.680561, 1.4945, 2.83815]]}, "structure_after_relaxing_A": {"symbols": ["O", "O", "O", "O", "O", "O", "O", "O", "O", "O", "O", "O", "In", "Al", "Al", "Al", "Al", "Ga", "Al", "Al"], "cell": [[14.581668, 0.0, 0.0], [0.0, 2.989, 0.0], [3.401201, 0.0, 4.617231]], "positions": [[3.060027, 0.0, 1.080276], [10.655278, 1.4945, 0.969368], [12.950444, -0.0, 0.964897], [5.697221, 1.4945, 1.181013], [8.30232, -0.0, 1.197126], [15.30404, 1.4945, 1.263671], [10.097122, -0.0, 3.284581], [2.51021, 1.4945, 3.397741], [4.851044, 0.0, 3.715234], [12.425106, 1.4945, 3.629842], [14.730612, -0.0, 3.584162], [7.224386, 1.4945, 3.579163], [4.975164, -0.0, -0.030193], [12.290438, 1.4945, -0.020433], [13.112537, -0.0, 4.580573], [5.530742, 1.4945, 4.648814], [14.527339, 0.0, 1.780743], [7.400156, 1.4945, 1.737065], [3.295655, 0.0, 2.870034], [10.888844, 1.4945, 2.758629]]}}], "superlattice": {"thicknesses_A": {"β-Al₁.₂₅Ga₀.₇₅O₃": 13.7, "β-Al₁.₅In₀.₂₅Ga₀.₂₅O₃": 13.9}, "atoms_held": [1, 4, 7, 10, 13, 16, 19, 22, 25, 28, 31, 34, 37, 40, 43, 46, 49, 52, 55, 58, 61, 64, 67, 70, 73, 76, 79, 82, 85, 88, 91, 94, 97, 100, 103, 106, 109, 112, 115, 118], "structure_before_relaxing_A": {"symbols": ["O", "O", "O", "O", "O", "O", "O", "O", "O", "O", "O", "O", "O", "O", "O", "O", "O", "O", "O", "O", "O", "O", "O", "O", "O", "O", "O", "O", "O", "O", "O", "O", "O", "O", "O", "O", "Al", "Al", "Al", "Al", "Al", "Al", "Al", "Al", "Al", "Al", "Al", "Al", "Al", "Al", "Al", "Ga", "Ga", "Ga", "Ga", "Ga", "Ga", "Ga", "Ga", "Ga", "O", "O", "O", "O", "O", "O", "O", "O", "O", "O", "O", "O", "O", "O", "O", "O", "O", "O", "O", "O", "O", "O", "O", "O", "O", "O", "O", "O", "O", "O", "O", "O", "O", "O", "O", "O", "In", "In", "In", "Al", "Al", "Al", "Al", "Al", "Al", "Al", "Al", "Al", "Al", "Al", "Al", "Ga", "Ga", "Ga", "Al", "Al", "Al", "Al", "Al", "Al"], "cell": [[14.581668, 0.0, 0.0], [0.0, 2.989, 0.0], [5.832249, 0.0, 27.519861]], "positions": [[3.261048, 0.0, 0.974428], [6.664486, 0.0, 5.530484], [10.067924, 0.0, 10.08654], [10.597919, 1.4945, 0.955301], [14.001357, 1.4945, 5.511357], [2.823127, 1.4945, 10.067413], [12.982017, 0.0, 0.955966], [1.803787, 0.0, 5.512022], [5.207225, 0.0, 10.068078], [5.608705, 1.4945, 0.969702], [9.012143, 1.4945, 5.525758], [12.41558, 1.4945, 10.081814], [8.194619, 0.0, 1.157122], [11.598057, 0.0, 5.713178], [15.001495, 0.0, 10.269234], [0.822196, 1.4945, 1.204622], [4.225634, 1.4945, 5.760678], [7.629072, 1.4945, 10.316734], [9.795684, 0.0, 3.390682], [13.199122, 0.0, 7.946738], [16.60256, 0.0, 12.502794], [2.50862, 1.4945, 3.372622], [5.912057, 1.4945, 7.928678], [9.315495, 1.4945, 12.484734], [5.059525, 0.0, 3.62444], [8.462963, 0.0, 8.180496], [11.866401, 0.0, 12.736552], [12.37039, 1.4945, 3.585835], [15.773828, 1.4945, 8.141891], [4.595598, 1.4945, 12.697947], [14.7098, 0.0, 3.537502], [3.53157, 0.0, 8.093558], [6.935008, 0.0, 12.649614], [7.400493, 1.4945, 3.594577], [10.803931, 1.4945, 8.150633], [14.207369, 1.4945, 12.706689], [4.942405, 0.0, 0.01066], [8.345843, 0.0, 4.566716], [11.74928, 0.0, 9.122772], [12.275441, 1.4945, 0.014592], [1.097211, 1.4945, 4.570648], [4.500649, 1.4945, 9.126704], [13.048402, 0.0, 4.52181], [16.45184, 0.0, 9.077866], [5.27361, 0.0, 13.633922], [5.708003, 1.4945, 4.576066], [9.111442, 1.4945, 9.132122], [12.51488, 1.4945, 13.688178], [14.583723, 0.0, 1.731035], [3.405493, 0.0, 6.287091], [6.808931, 0.0, 10.843147], [7.283675, 1.4945, 1.726557], [10.687113, 1.4945, 6.282613], [14.09055, 1.4945, 10.838669], [3.41346, 0.0, 2.832854], [6.816898, 0.0, 7.38891], [10.220336, 0.0, 11.944966], [10.703276, 1.4945, 2.824188], [14.106714, 1.4945, 7.380244], [2.928483, 1.4945, 11.9363], [13.270341, 0.0, 14.748444], [16.671542, 0.0, 19.365675], [5.491075, 0.0, 23.982906], [6.283924, 1.4945, 14.637536], [9.685125, 1.4945, 19.254767], [13.086326, 1.4945, 23.871998], [8.57909, 0.0, 14.633065], [11.980291, 0.0, 19.250296], [15.381492, 0.0, 23.867527], [15.907535, 1.4945, 14.849181], [4.727068, 1.4945, 19.466412], [8.128269, 1.4945, 24.083643], [3.930966, 0.0, 14.865294], [7.332167, 0.0, 19.482525], [10.733368, 0.0, 24.099756], [10.932686, 1.4945, 14.931839], [14.333887, 1.4945, 19.54907], [17.735088, 1.4945, 24.166301], [5.725768, 0.0, 16.952749], [9.126969, 0.0, 21.56998], [12.52817, 0.0, 26.187211], [12.720524, 1.4945, 17.065909], [16.121725, 1.4945, 21.68314], [19.522926, 1.4945, 26.300371], [15.061358, 0.0, 17.383402], [18.462559, 0.0, 22.000633], [7.282092, 0.0, 26.617864], [8.053752, 1.4945, 17.29801], [11.454953, 1.4945, 21.915241], [14.856154, 1.4945, 26.532472], [10.359258, 0.0, 17.25233], [13.760459, 0.0, 21.869561], [17.16166, 0.0, 26.486792], [17.4347, 1.4945, 17.247331], [6.254233, 1.4945, 21.864562], [9.655434, 1.4945, 26.481793], [15.185478, 0.0, 13.637975], [4.005011, 0.0, 18.255206], [7.406212, 0.0, 22.872437], [7.919084, 1.4945, 13.647735], [11.320285, 1.4945, 18.264966], [14.721486, 1.4945, 22.882197], [8.741183, 0.0, 18.248741], [12.142384, 0.0, 22.865972], [15.543585, 0.0, 27.483203], [15.741056, 1.4945, 18.316982], [19.142257, 1.4945, 22.934213], [2.129541, 1.4945, 0.031583], [10.155985, 0.0, 15.448911], [13.557186, 0.0, 20.066142], [16.958387, 0.0, 24.683373], [17.61047, 1.4945, 15.405233], [6.430003, 1.4945, 20.022464], [9.831204, 1.4945, 24.639695], [13.505969, 0.0, 16.538202], [16.90717, 0.0, 21.155433], [5.726703, 0.0, 25.772664], [6.51749, 1.4945, 16.426797], [9.918691, 1.4945, 21.044028], [13.319892, 1.4945, 25.661259]]}, "structure_after_relaxing_A": {"symbols": ["O", "O", "O", "O", "O", "O", "O", "O", "O", "O", "O", "O", "O", "O", "O", "O", "O", "O", "O", "O", "O", "O", "O", "O", "O", "O", "O", "O", "O", "O", "O", "O", "O", "O", "O", "O", "Al", "Al", "Al", "Al", "Al", "Al", "Al", "Al", "Al", "Al", "Al", "Al", "Al", "Al", "Al", "Ga", "Ga", "Ga", "Ga", "Ga", "Ga", "Ga", "Ga", "Ga", "O", "O", "O", "O", "O", "O", "O", "O", "O", "O", "O", "O", "O", "O", "O", "O", "O", "O", "O", "O", "O", "O", "O", "O", "O", "O", "O", "O", "O", "O", "O", "O", "O", "O", "O", "O", "In", "In", "In", "Al", "Al", "Al", "Al", "Al", "Al", "Al", "Al", "Al", "Al", "Al", "Al", "Ga", "Ga", "Ga", "Al", "Al", "Al", "Al", "Al", "Al"], "cell": [[14.581668, 0.0, 0.0], [0.0, 2.989, 0.0], [5.832249, 0.0, 27.519861]], "positions": [[3.253609, 0.0, 0.922164], [6.664486, 0.0, 5.530484], [10.056562, 0.0, 10.082682], [10.58138, 1.4945, 0.928137], [14.001357, 1.4945, 5.511357], [2.837491, 1.4945, 10.026567], [12.976358, 0.0, 0.928358], [1.803787, 0.0, 5.512022], [5.189557, 0.0, 10.085538], [5.638255, 1.4945, 0.927317], [9.012143, 1.4945, 5.525758], [12.384615, 1.4945, 10.063018], [8.201009, 0.0, 1.155135], [11.598057, 0.0, 5.713178], [15.008155, 0.0, 10.296604], [0.818374, 1.4945, 1.208173], [4.225634, 1.4945, 5.760678], [7.617462, 1.4945, 10.31328], [9.794481, 0.0, 3.387025], [13.199122, 0.0, 7.946738], [16.843488, 0.0, 12.422113], [2.511048, 1.4945, 3.3658], [5.912057, 1.4945, 7.928678], [9.297156, 1.4945, 12.478385], [5.045198, 0.0, 3.608001], [8.462963, 0.0, 8.180496], [11.768306, 0.0, 12.817118], [12.358109, 1.4945, 3.578982], [15.773828, 1.4945, 8.141891], [4.728403, 1.4945, 12.734029], [14.701718, 0.0, 3.532747], [3.53157, 0.0, 8.093558], [6.98461, 0.0, 12.658395], [7.39577, 1.4945, 3.590772], [10.803931, 1.4945, 8.150633], [13.999789, 1.4945, 12.645374], [4.970771, 0.0, -0.028464], [8.345843, 0.0, 4.566716], [11.73013, 0.0, 9.100972], [12.270309, 1.4945, -0.020836], [1.097211, 1.4945, 4.570648], [4.496333, 1.4945, 9.094236], [13.042823, 0.0, 4.505193], [16.45184, 0.0, 9.077866], [5.375856, 0.0, 13.683303], [5.697052, 1.4945, 4.555736], [9.111442, 1.4945, 9.132122], [12.384128, 1.4945, 13.773658], [14.578148, 0.0, 1.715255], [3.405493, 0.0, 6.287091], [6.80518, 0.0, 10.853097], [7.295817, 1.4945, 1.718517], [10.687113, 1.4945, 6.282613], [14.051754, 1.4945, 10.789379], [3.398383, 0.0, 2.783838], [6.816898, 0.0, 7.38891], [10.189362, 0.0, 11.938758], [10.693496, 1.4945, 2.794359], [14.106714, 1.4945, 7.380244], [3.137362, 1.4945, 11.85765], [13.277998, 0.0, 14.798701], [16.671542, 0.0, 19.365675], [5.502632, 0.0, 23.984676], [6.304209, 1.4945, 14.671185], [9.685125, 1.4945, 19.254767], [13.068026, 1.4945, 23.915156], [8.587251, 0.0, 14.657893], [11.980291, 0.0, 19.250296], [15.396464, 0.0, 23.851505], [15.885522, 1.4945, 14.87625], [4.727068, 1.4945, 19.466412], [8.164292, 1.4945, 24.109602], [3.932841, 0.0, 14.881612], [7.332167, 0.0, 19.482525], [10.725305, 0.0, 24.064973], [10.935659, 1.4945, 14.941725], [14.333887, 1.4945, 19.54907], [17.745951, 1.4945, 24.17203], [5.733927, 0.0, 16.967481], [9.126969, 0.0, 21.56998], [12.299845, 0.0, 26.272109], [12.724938, 1.4945, 17.080188], [16.121725, 1.4945, 21.68314], [19.540364, 1.4945, 26.303571], [15.075069, 0.0, 17.398878], [18.462559, 0.0, 22.000633], [7.36202, 0.0, 26.560525], [8.06916, 1.4945, 17.305613], [11.454953, 1.4945, 21.915241], [14.727103, 1.4945, 26.512554], [10.367702, 0.0, 17.260702], [13.760459, 0.0, 21.869561], [17.111187, 0.0, 26.481765], [17.436748, 1.4945, 17.251518], [6.254233, 1.4945, 21.864562], [9.86311, 1.4945, 26.536766], [15.153951, 0.0, 13.663758], [4.005011, 0.0, 18.255206], [7.423843, 0.0, 22.897299], [7.927318, 1.4945, 13.683181], [11.320285, 1.4945, 18.264966], [14.723463, 1.4945, 22.910303], [8.747818, 0.0, 18.266682], [12.142384, 0.0, 22.865972], [15.445637, 0.0, 27.445871], [15.751844, 1.4945, 18.336094], [19.142257, 1.4945, 22.934213], [2.250859, 1.4945, -0.048279], [10.159938, 0.0, 15.469303], [13.557186, 0.0, 20.066142], [16.960561, 0.0, 24.676327], [17.596468, 1.4945, 15.410549], [6.430003, 1.4945, 20.022464], [9.876025, 1.4945, 24.682275], [13.5198, 0.0, 16.583345], [16.90717, 0.0, 21.155433], [5.753804, 0.0, 25.774418], [6.527563, 1.4945, 16.460852], [9.918691, 1.4945, 21.044028], [13.132723, 1.4945, 25.734078]]}}, "run_times": ["r²SCAN relaxation of a strained layer in the DFT code, 2 runs (20 atoms): 24 to 61 s each on 16 vCPUs (AMD EPYC).", "r²SCAN bands and permittivity of a strained layer in the DFT code, 2 runs (20 atoms): 37 to 74 s each on 16 vCPUs (AMD EPYC).", "r²SCAN, HSE06, dielectric-dependent hybrid and spin–orbit levels of a strained layer in the DFT code, 2 runs (20 atoms): 35 to 61 s each on 16 vCPUs (AMD EPYC, Intel Xeon).", "r²SCAN relaxation of the superlattice (120 atoms): 59 s on 16 vCPUs (AMD EPYC)."]}